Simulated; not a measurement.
{"formula": "Ta4WCr", "space_group": "P4/mmm", "property": "magnetic moments under pressure", "method": {"name": "r²SCAN, from cells of slightly less and more volume with the shape and atoms relaxed, at 0 K", "program": "dft", "known_error": "In our tests of r²SCAN on three strongly magnetic metals, the net moment's fall with pressure was within 12% of the measured one in two of them, but three times too small in YFe₂, and in 29 crystals whose d ln m/d ln V was 1 or more, another meta-GGA found no magnetic order in half, and typically differed by a factor of two in the rest."}, "notes": ["The values leave out spin–orbit coupling.", "The remaining notes are on the crystal's structure and ground state.", "r²SCAN puts the magnetic metals Cr, Fe and Co too low in energy beside many of their compounds, so one that has been made can seem unstable, most of all where that element is among its competing phases.", "r²SCAN can give a metal moments that are too large, or that the real one lacks, and can choose the wrong order."], "caution": "The crystal's structure or ground state is in some doubt; see the notes after the results.", "structure": {"cell": {"a": 3.193, "c": 9.769}, "sites": [["Ta", "2g", 0, 0, 0.3472], ["Ta", "2h", 0.5, 0.5, 0.1639], ["W", "1a", 0, 0, 0], ["Cr", "1d", 0.5, 0.5, 0.5]], "relaxed_in": "r²SCAN", "starting_structure": "a calculated one from the Alexandria database"}, "values": {"log_moment_slope_with_log_volume": 6.14, "hydrostatic_bulk_modulus_GPa": 218}, "ground_state": {"method": "r²SCAN", "program": "dft", "energy_above_hull_meV_per_atom": 47, "magnetic_order": "antiferromagnetic", "kind_of_order_is_decided_in_this_method": false}, "notes_on_the_results": {"notes": ["With 2% less and more volume (steps of 0.02 in ln V), and the shape and atoms relaxed, in the same magnetic order, the pressure changes by +4.53 and −4.20 GPa, which is a bulk modulus of 218 GPa. Each 1% of volume changes a by 0.33% and c by 0.33%.", "The integral of the spin density's size, which is 0.20 μB per atom, changes by −12.19% when squeezed and by +12.39% when stretched, so d ln m/d ln V is 6.14.", "The remaining notes are on the crystal's structure and ground state.", "The magnetic order is undecided, since the lowest states are too close to rank with confidence."]}, "run_times": {"this_property": ["r²SCAN relaxation in a fixed cell, 5 runs (12 atoms, 484 k-points, spin-polarised): from 16 s (2 steps) to 1.7 min (3 steps) on 16 vCPUs (AMD EPYC), summing to 3.6 min."]}}